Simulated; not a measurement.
{"kind": "a ferroelectric domain wall in a random alloy", "material": "Al₀.₅₄₆Sc₀.₄₅₄N", "phase": "wurtzite (P6₃mc), whose non-polar parent has flat hexagonal layers. That phase is assumed, and needn't be the stable one, nor switch in practice", "condition": "on its own relaxed lattice", "wall": "180° wall on (21-30), an IDB* with a kink every 2½ cells, whose step moves those kinks", "method": "Plane-wave PAW DFT at 0 K, with no applied field and no zero-point energy, in the DFT code, whose builds are named with the runs below. The main method is r²SCAN+rVV10, on whose forces the structures were relaxed. The periodic cell has 216 sites and two walls, and is 29 Å long. It holds one random arrangement (number 2), with the guests spread evenly over the planes, and its lattice is the single domain's, relaxed in the host's shape. The wall's energy is the mean of four walls, from two cells in which the domains have changed places, so that the alloy's local preference for either domain cancels. One wall was then put at four places, 1.1 Å apart, which climbing elastic bands join. The learned potential PET-MAD proposed starts and steps. It relaxed 6 shaken copies of each single domain, 11 of each place of the wall and several starting paths for each band, and DFT tried the lowest. A copy of a single domain in which a row had reversed wasn't counted, though in a rich alloy one can be lower. The values in r²SCAN, PBEsol, LDA and HSE06 are single points on the main method's structures, stretched as each one's lattice of the pure host is, which tend to agree better than separate relaxations would. In a rich alloy the pure host's stretch leaves the other methods under stress. The DFT code's energies are on a shifted 2×2×1 k-mesh, at a cutoff of 540 eV (510 in HSE06). Its search for lower electronic states was on for each of those points, which were closed shells, without spin. Each step reverses only two columns, so its barrier goes by the few cations in those, and no mean is given.", "numerical_checks": "One arrangement in a small cell is only a sample. Along one series of AlScN the wall's energy strayed from a smooth trend by up to about 20%. Barriers hold only for the cell that is named, since in AlN eight lone defects' effects on one changed by 100% of their mean size, on average, in a cell of twice the area.", "series": ["The 180° wall on (21-30), an IDB* with a kink every 2½ cells, whose step moves those kinks, in AlN alloyed with Sc, in arrangement 2, changing the share of its Al that is replaced", "The 180° wall on (21-30), an IDB* with a kink every 2½ cells, whose step moves those kinks, in AlN with about 46% of its Al replaced, in arrangement 2, changing the guests"], "lab_check": "No measured barrier or binding energy was found, nor any directly measured wall energy, so those are unchecked. The main method met five of six marks on walls' structure and gap, which were set beforehand. At GaN's (10-10) wall one domain's Ga layers lie 7.5 pm along c from the other's N layers, against a measured 8 ± 1 (7% less), and the wall expands by 4.7 pm, against 0 ± 4, which is the miss (1.7% of the planes' spacing; Labat et al., doi:10.1021/acsnano.5b03857). That plane is lower than (11-20), as is seen. The gap there is unchanged within 0.4%, where luminescence suggests a fall of 0.55% (arXiv:1607.04036). That met its mark only barely, so small changes of a gap shouldn't be trusted. In GaN with 31% Sc, the steps between facing columns are 2% larger for the metals, and 15% smaller for N, than those imaged in a film that its authors modelled at that share (arXiv:2312.08645).", "wall_energy_mJ_per_m2": {"r²SCAN+rVV10": 170, "r²SCAN": 164, "PBEsol": 163, "LDA": 171, "HSE06": 159}, "agreement": "The methods agree on the sign of the wall's energy, and span 7% of the largest value.", "frame": "The wall lies in the xy plane, with the domain A above it and B below, and a step moves it upwards, so that B grows. From the non-polar parent, A's cations are shifted against its anions towards +x, and B's towards −x, and at a 90° wall both towards +z as well. A row is a line of atoms along x.", "steps": [{"band": 1, "cations_in_the_rows_that_reverse": {"Sc": 2, "Al": 2}, "barrier_upwards_and_downwards_eV": {"r²SCAN+rVV10": [0.337, 0.219], "r²SCAN": [0.345, 0.223], "PBEsol": [0.309, 0.205], "LDA": [0.308, 0.211], "HSE06": [0.336, 0.22]}}, {"band": 2, "cations_in_the_rows_that_reverse": {"Sc": 2, "Al": 2}, "barrier_upwards_and_downwards_eV": {"r²SCAN+rVV10": [0.786, 0.587], "r²SCAN": [0.795, 0.598], "PBEsol": [0.683, 0.523], "LDA": [0.705, 0.54], "HSE06": [0.775, 0.579]}}, {"band": 3, "cations_in_the_rows_that_reverse": {"Al": 3, "Sc": 1}, "barrier_upwards_and_downwards_eV": {"r²SCAN+rVV10": [0.804, 0.554], "r²SCAN": [0.802, 0.563], "PBEsol": [0.69, 0.48], "LDA": [0.72, 0.494], "HSE06": [0.786, 0.543]}}], "in_r²SCAN+rVV10": {"lattice_Å": {"a": 3.329, "c": 4.962}, "shift_between_the_domains_as_a_share_of_the_pure_host's": 0.814, "wall's_area_in_the_cell_Å2": 87.4, "pure_host's_wall_energy_mJ_per_m2": 292, "bonds_and_charges": {"about": "An ion's neighbours are the counter-ions within 1.27 times the mean of its three shortest bonds.", "in_a_single_domain": {"Sc": {"ions_by_number_of_neighbours": {"4": 44, "5": 5}, "shortest_mean_longest_bond_Å": [2.003, 2.093, 2.625], "least_and_most_Bader_charge": [1.86, 1.91]}, "N": {"least_and_most_Bader_charge": [-2.5, -1.8]}, "Al": {"ions_by_number_of_neighbours": {"4": 59}, "shortest_mean_longest_bond_Å": [1.852, 1.919, 2.034], "least_and_most_Bader_charge": [2.47, 2.5]}}, "within_2.9_Å_of_the_walls": {"Sc": {"ions_by_number_of_neighbours": {"4": 20, "5": 2}, "shortest_mean_longest_bond_Å": [2.002, 2.088, 2.608], "least_and_most_Bader_charge": [1.87, 1.92]}, "N": {"least_and_most_Bader_charge": [-2.5, -1.8]}, "Al": {"ions_by_number_of_neighbours": {"4": 26}, "shortest_mean_longest_bond_Å": [1.834, 1.925, 2.047], "least_and_most_Bader_charge": [2.47, 2.5]}}}}, "gap_on_the_k-mesh,_which_misses_Γ,_in_a_single_domain_and_with_the_walls_eV": {"r²SCAN+rVV10": [3.74, 3.61], "HSE06": [4.65, 4.49]}, "structure_in_r²SCAN+rVV10": {"about": "The atoms within 2.9 Å of the plane where the domains were joined, in Å.", "cell": [[9.923, 0.0, 0.0], [0.0, 8.807, 0.0], [0.004, 3.355, 29.525]], "atoms": ["Al 2.075 4.314 -2.707", "N 0.192 4.415 -2.705", "Al 7.068 4.410 -2.451", "N 5.191 4.432 -2.431", "Al -0.459 8.089 -1.776", "N 2.788 8.135 -1.871", "Sc 4.834 8.091 -1.860", "N 7.464 8.092 -1.759", "Sc 2.189 1.221 -1.463", "N 0.061 1.073 -1.522", "Al 7.141 1.206 -1.436", "N 5.205 1.211 -1.390", "Sc -0.161 5.087 -0.777", "N 2.480 4.831 -0.893", "Al 4.480 4.948 -0.814", "N 7.594 5.010 -0.731", "Sc 2.303 6.890 -0.360", "N 0.161 7.077 -0.314", "Al 7.014 6.774 -0.328", "N 5.020 6.677 -0.343", "Sc -0.034 1.751 0.473", "N 2.160 1.840 0.539", "Sc 5.193 1.899 0.494", "N 7.403 1.839 0.433", "Al 2.622 3.658 0.661", "N -0.284 3.759 0.784", "Al 7.754 3.790 0.725", "N 4.531 3.785 0.603", "Al 0.278 7.549 1.506", "N 2.236 7.675 1.560", "Sc 4.996 7.539 1.556", "N 7.162 7.491 1.461", "Al 2.665 0.654 1.937", "N -0.365 0.409 2.063", "Al 7.686 0.464 1.887", "N 4.546 0.682 1.998", "Al 0.262 4.347 2.445", "N 2.174 4.341 2.354", "Sc 5.097 4.434 2.447", "N 7.198 4.507 2.398", "N -0.191 6.192 2.786", "Al 7.774 6.281 2.820"]}, "run_times": ["r²SCAN+rVV10 relaxation of the unit cell, with starts or steps proposed by the learned potential PET-MAD, and its Berry phases (4 atoms): 26 s on 8 vCPUs (AMD EPYC).", "r²SCAN+rVV10 relaxations and elastic bands of a clean wall in the DFT code, with starts or steps proposed by the learned potential PET-MAD (108 atoms): 710 s on 8 vCPUs (AMD EPYC).", "r²SCAN+rVV10 single points, with a search for lower electronic states (108 atoms): 142 s on 8 vCPUs (AMD EPYC).", "r²SCAN+rVV10 relaxations of the alloy's two single domains, in the DFT code, with starts or steps proposed by the learned potential PET-MAD (216 atoms): 593 s on 16 vCPUs (AMD EPYC).", "r²SCAN+rVV10 relaxations of the alloy with the wall at one place, in the DFT code, with starts or steps proposed by the learned potential PET-MAD, 5 runs (216 atoms): 303 to 496 s each on 16 vCPUs (AMD EPYC, Intel Xeon).", "r²SCAN+rVV10 elastic bands of one step of the wall, in the DFT code, with starts or steps proposed by the learned potential PET-MAD, 3 runs (216 atoms): 1,070 to 2,761 s each on 16 vCPUs (AMD EPYC).", "r²SCAN+rVV10 single points, with a search for lower electronic states (216 atoms): 2,600 s on 16 vCPUs (AMD EPYC).", "r²SCAN relaxation of the unit cell, with starts or steps proposed by the learned potential PET-MAD, and its Berry phases (4 atoms): 22 s on 8 vCPUs (AMD EPYC).", "r²SCAN single points, with a search for lower electronic states (216 atoms): 2,160 s on 16 vCPUs (AMD EPYC).", "PBEsol relaxation of the unit cell, with starts or steps proposed by the learned potential PET-MAD, and its Berry phases (4 atoms): 20 s on 8 vCPUs (AMD EPYC).", "PBEsol single points, with a search for lower electronic states (216 atoms): 527 s on 16 vCPUs (AMD EPYC).", "LDA relaxation of the unit cell, with starts or steps proposed by the learned potential PET-MAD, and its Berry phases (4 atoms): 17 s on 8 vCPUs (AMD EPYC).", "LDA single points, with a search for lower electronic states (216 atoms): 353 s on 16 vCPUs (AMD EPYC).", "HSE06 relaxation of the unit cell, with starts or steps proposed by the learned potential PET-MAD (4 atoms): 19 s on 8 vCPUs (AMD EPYC).", "HSE06 single points, with a search for lower electronic states (216 atoms): 160 s on one H200."]}